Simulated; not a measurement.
{"formula": "CaAlF5", "space_group": "C2/c", "property": "core-level binding energy in X-ray photoemission", "of": {"line": "F 1s"}, "method": {"name": "HSE06 without the valence electrons' spin–orbit coupling, with a core electron taken out of one atom in a supercell of 56 atoms, and the valence electrons relaxed (ΔSCF)", "program": "dft", "known_error": "In our tests without moments, this calculation in HSE06 missed 25 measured lines of B to Ti by 0.45 eV on average, mostly on the low side."}, "notes": ["The hole leaves the supercell charged. The DFT code adds 1.17 eV for its periodic images, with the electrons' permittivity of 2.0 that it gives in r²SCAN.", "Counted from the valence band's top, an energy tells as much of that top as of the atom's charge, and a spectrum that is counted from the Fermi level would lie higher.", "The sites of F are numbered as the structure lists them, and a value without a site is the mean over its atoms.", "The energies are the calculation's own, with no measured line to set their scale. In the supercell, the DFT code's search for a lower state of the electrons was off. Satellites, vibrations and surfaces are left out.", "The remaining notes are on the crystal's structure and ground state.", "The gap of a halide in r²SCAN is typically 25 to 35% too narrow, by our tests."], "structure": {"cell": {"a": 8.722, "b": 6.311, "c": 7.324, "beta": 114.95}, "sites": [["Ca", "4e", 0, 0.4553, 0.25], ["Al", "4a", 0, 0, 0], ["F", "4e", 0, 0.0598, 0.25], ["F", "8f", 0.0123, 0.2836, 0.9725], ["F", "8f", 0.2219, 0.0188, 0.6139]], "relaxed_in": "r²SCAN", "starting_structure": "a measured one from the Crystallography Open Database"}, "values": {"binding_energy_from_the_valence_band_top_eV": 680.05, "binding_energy_from_the_valence_band_top_by_site_eV": {"F1": 680.81, "F2": 680.17, "F3": 679.55}, "counted_from": "the valence band's top"}, "ground_state": {"method": "r²SCAN", "program": "dft", "energy_above_hull_meV_per_atom": 5, "magnetic_order": "none"}, "notes_on_the_results": {"notes": ["The same calculation in plain r²SCAN gives a mean of 682.09 eV. Part of that difference is the core's own, and alike in all of the element's crystals."]}, "run_times": {"this_property": ["HSE06 single point (14 atoms, 36 k-points): 12 s on 16 vCPUs (AMD EPYC).", "r²SCAN DFPT permittivity and Born charges with their ground state (14 atoms, 60 k-points, further k-points of its own for the field's response): 8 s on 16 vCPUs (AMD EPYC).", "pydefect, image-charge correction: 2 s on 4 vCPUs (AMD EPYC).", "HSE06 ΔSCF core-level binding energy from a ground state and a spin-polarised core-hole run, 3 runs (56 atoms, 9 k-points): 15 to 30 min each on 16 vCPUs (AMD EPYC), summing to 71 min.", "r²SCAN single point (14 atoms, 36 k-points): 8 s on 4 vCPUs (AMD EPYC).", "r²SCAN ΔSCF core-level binding energy from a ground state and a spin-polarised core-hole run, 3 runs (56 atoms, 9 k-points): 47 to 48 s each on 16 vCPUs (AMD EPYC), summing to 2.4 min.", "Together these used 20 vCPU-hours."]}}